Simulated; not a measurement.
{"series": "A free film of a compound in the phase polar orthorhombic (Pca2₁) with (001) faces, 6 layers of cations thick, in a 1×2 cell, at its crystal's own lattice, with 2 × (OH⁻ added on the polarisation's positive face and H⁺ added on its negative one) in the cell, doped with 1 × (1 Sr for the host's cation and 1 O vacancy) in the cell", "what_changes": "the compound", "about": "These values are gathered from the members' own records, and the series may have further members that aren't given here. A pair of members is compared in the methods that have both. The methods disagree on it if two put it in opposite orders, each by more than any stated margin, and it's otherwise too close to tell if one is within that margin. Signs are counted likewise. A percentage is null where the mean size is within the margin. Agreement between methods doesn't show that they're right.", "quantities": [{"quantity": "the segregation energy from the middle to the top layer, in eV for each atom of the first-named dopant", "methods_and_checks": ["Single points, in VASP unless another code is named, on r²SCAN+rVV10 structures that the learned potential PET-MAD searched, at 0 K with static nuclei. One-shot HSE06 is HSE06's energy and levels on r²SCAN+rVV10's orbitals, without self-consistency. Each member is in the lowest form that was found to keep its phase and its dopants' depth, and their sites in those needn't be alike. r²SCAN+rVV10's segregation energies, against 4 estimated from annealed surfaces (Y in ZrO2 and Al2O3, Ca in MgO and Mg in Al2O3): 143% off on average (our mark is 50%), and 3 are too large in size; 4 of 4 have the right sign. This missed our marks. Their trends across dopants, and the solution energies, are unchecked. A search with twice the effort, from another seed, found a lower form, by over 0.05 eV a cell, in 3 of 35 of the dopants' depths that keep their phase. The largest gain was 1.05 eV a cell, or 70% of their mean solution energy."], "members": [{"member": "ZrO2", "note": "Its record lists doubts. With the dopants in the middle, the bonds of a face's layer change by 0.48 Å, though the film passes our mark, so the values that count from it include that rearrangement. Its top is the polarisation's negative face.", "r²SCAN+rVV10": -1.621, "r²SCAN": -1.492, "PBEsol": -1.414, "LDA": -1.571, "one-shot HSE06": -1.444}, {"member": "Hf0.5Zr0.5O2", "note": "Its record lists doubts. With the dopants in the middle, the bonds of a face's layer change by 0.48 Å, though the film passes our mark, so the values that count from it include that rearrangement. Its top is the polarisation's negative face.", "r²SCAN+rVV10": -1.709, "r²SCAN": -1.541, "PBEsol": -1.496, "LDA": -1.667, "one-shot HSE06": -1.45}], "agreement": {"margin": 0.03, "all methods": {"on_each_member's_sign": {"agree": 2, "disagree": 0}, "on_each_pair's_order": {"agree": 0, "disagree": 0, "too_close_to_tell": 1}}, "r²SCAN against r²SCAN+rVV10": {"on_each_member's_sign": {"agree": 2, "disagree": 0}, "on_each_pair's_order": {"agree": 1, "disagree": 0}, "mean_difference": 0.149, "mean_absolute_difference_as_percent_of_the_mean_size": 8.9, "mean_absolute_difference_in_changes_between_members_as_percent_of_their_mean_size": 44.3}, "PBEsol against r²SCAN+rVV10": {"on_each_member's_sign": {"agree": 2, "disagree": 0}, "on_each_pair's_order": {"agree": 1, "disagree": 0}, "mean_difference": 0.21, "mean_absolute_difference_as_percent_of_the_mean_size": 12.6, "mean_absolute_difference_in_changes_between_members_as_percent_of_their_mean_size": 6.8}, "LDA against r²SCAN+rVV10": {"on_each_member's_sign": {"agree": 2, "disagree": 0}, "on_each_pair's_order": {"agree": 1, "disagree": 0}, "mean_difference": 0.046, "mean_absolute_difference_as_percent_of_the_mean_size": 2.8, "mean_absolute_difference_in_changes_between_members_as_percent_of_their_mean_size": 9.1}, "one-shot HSE06 against r²SCAN+rVV10": {"on_each_member's_sign": {"agree": 2, "disagree": 0}, "on_each_pair's_order": {"agree": 0, "disagree": 0, "too_close_to_tell": 1}, "mean_difference": 0.218, "mean_absolute_difference_as_percent_of_the_mean_size": 13.1, "mean_absolute_difference_in_changes_between_members_as_percent_of_their_mean_size": 93.2}}}, {"quantity": "the segregation energy from the middle to the bottom layer, in eV for each atom of the first-named dopant", "methods_and_checks": ["Single points, in VASP unless another code is named, on r²SCAN+rVV10 structures that the learned potential PET-MAD searched, at 0 K with static nuclei. One-shot HSE06 is HSE06's energy and levels on r²SCAN+rVV10's orbitals, without self-consistency. Each member is in the lowest form that was found to keep its phase and its dopants' depth, and their sites in those needn't be alike. r²SCAN+rVV10's segregation energies, against 4 estimated from annealed surfaces (Y in ZrO2 and Al2O3, Ca in MgO and Mg in Al2O3): 143% off on average (our mark is 50%), and 3 are too large in size; 4 of 4 have the right sign. This missed our marks. Their trends across dopants, and the solution energies, are unchecked. A search with twice the effort, from another seed, found a lower form, by over 0.05 eV a cell, in 3 of 35 of the dopants' depths that keep their phase. The largest gain was 1.05 eV a cell, or 70% of their mean solution energy."], "members": [{"member": "ZrO2", "note": "Its record lists doubts. With the dopants in the middle, the bonds of a face's layer change by 0.48 Å, though the film passes our mark, so the values that count from it include that rearrangement. Its top is the polarisation's negative face.", "r²SCAN+rVV10": -1.376, "r²SCAN": -1.284, "PBEsol": -1.177, "LDA": -1.255, "one-shot HSE06": -1.209}, {"member": "Hf0.5Zr0.5O2", "note": "Its record lists doubts. With the dopants in the middle, the bonds of a face's layer change by 0.48 Å, though the film passes our mark, so the values that count from it include that rearrangement. Its top is the polarisation's negative face.", "r²SCAN+rVV10": -1.375, "r²SCAN": -1.251, "PBEsol": -1.177, "LDA": -1.251, "one-shot HSE06": -1.131}], "agreement": {"margin": 0.03, "all methods": {"on_each_member's_sign": {"agree": 2, "disagree": 0}, "on_each_pair's_order": {"agree": 0, "disagree": 0, "too_close_to_tell": 1}}, "r²SCAN against r²SCAN+rVV10": {"on_each_member's_sign": {"agree": 2, "disagree": 0}, "on_each_pair's_order": {"agree": 0, "disagree": 0, "too_close_to_tell": 1}, "mean_difference": 0.108, "mean_absolute_difference_as_percent_of_the_mean_size": 7.9, "mean_absolute_difference_in_changes_between_members_as_percent_of_their_mean_size": null}, "PBEsol against r²SCAN+rVV10": {"on_each_member's_sign": {"agree": 2, "disagree": 0}, "on_each_pair's_order": {"agree": 0, "disagree": 0, "too_close_to_tell": 1}, "mean_difference": 0.198, "mean_absolute_difference_as_percent_of_the_mean_size": 14.4, "mean_absolute_difference_in_changes_between_members_as_percent_of_their_mean_size": null}, "LDA against r²SCAN+rVV10": {"on_each_member's_sign": {"agree": 2, "disagree": 0}, "on_each_pair's_order": {"agree": 0, "disagree": 0, "too_close_to_tell": 1}, "mean_difference": 0.123, "mean_absolute_difference_as_percent_of_the_mean_size": 8.9, "mean_absolute_difference_in_changes_between_members_as_percent_of_their_mean_size": null}, "one-shot HSE06 against r²SCAN+rVV10": {"on_each_member's_sign": {"agree": 2, "disagree": 0}, "on_each_pair's_order": {"agree": 0, "disagree": 0, "too_close_to_tell": 1}, "mean_difference": 0.205, "mean_absolute_difference_as_percent_of_the_mean_size": 14.9, "mean_absolute_difference_in_changes_between_members_as_percent_of_their_mean_size": null}}}, {"quantity": "the solution energy in the middle, against the dopants' and the host's own compounds, in eV for each atom of the first-named dopant", "methods_and_checks": ["Single points, in VASP unless another code is named, on r²SCAN+rVV10 structures that the learned potential PET-MAD searched, at 0 K with static nuclei. One-shot HSE06 is HSE06's energy and levels on r²SCAN+rVV10's orbitals, without self-consistency. Each member is in the lowest form that was found to keep its phase and its dopants' depth, and their sites in those needn't be alike. r²SCAN+rVV10's segregation energies, against 4 estimated from annealed surfaces (Y in ZrO2 and Al2O3, Ca in MgO and Mg in Al2O3): 143% off on average (our mark is 50%), and 3 are too large in size; 4 of 4 have the right sign. This missed our marks. Their trends across dopants, and the solution energies, are unchecked. A search with twice the effort, from another seed, found a lower form, by over 0.05 eV a cell, in 3 of 35 of the dopants' depths that keep their phase. The largest gain was 1.05 eV a cell, or 70% of their mean solution energy."], "members": [{"member": "ZrO2", "note": "Its record lists doubts. With the dopants in the middle, the bonds of a face's layer change by 0.48 Å, though the film passes our mark, so the values that count from it include that rearrangement. Its top is the polarisation's negative face.", "r²SCAN+rVV10": 0.189, "r²SCAN": 0.055, "PBEsol": -0.056, "LDA": 0.018, "one-shot HSE06": -0.077}, {"member": "Hf0.5Zr0.5O2", "note": "Its record lists doubts. With the dopants in the middle, the bonds of a face's layer change by 0.48 Å, though the film passes our mark, so the values that count from it include that rearrangement. Its top is the polarisation's negative face.", "r²SCAN+rVV10": 0.116, "r²SCAN": -0.043, "PBEsol": -0.106, "LDA": -0.033, "one-shot HSE06": -0.192}], "agreement": {"margin": 0.03, "all methods": {"on_each_member's_sign": {"agree": 0, "disagree": 2}, "on_each_pair's_order": {"agree": 1, "disagree": 0}}, "r²SCAN against r²SCAN+rVV10": {"on_each_member's_sign": {"agree": 1, "disagree": 1}, "on_each_pair's_order": {"agree": 1, "disagree": 0}, "mean_difference": -0.147, "mean_absolute_difference_as_percent_of_the_mean_size": 96.1, "mean_absolute_difference_in_changes_between_members_as_percent_of_their_mean_size": 34.2}, "PBEsol against r²SCAN+rVV10": {"on_each_member's_sign": {"agree": 0, "disagree": 2}, "on_each_pair's_order": {"agree": 1, "disagree": 0}, "mean_difference": -0.233, "mean_absolute_difference_as_percent_of_the_mean_size": 153.1, "mean_absolute_difference_in_changes_between_members_as_percent_of_their_mean_size": 31.5}, "LDA against r²SCAN+rVV10": {"on_each_member's_sign": {"agree": 0, "disagree": 1, "too_close_to_tell": 1}, "on_each_pair's_order": {"agree": 1, "disagree": 0}, "mean_difference": -0.16, "mean_absolute_difference_as_percent_of_the_mean_size": 104.9, "mean_absolute_difference_in_changes_between_members_as_percent_of_their_mean_size": 30.1}, "one-shot HSE06 against r²SCAN+rVV10": {"on_each_member's_sign": {"agree": 0, "disagree": 2}, "on_each_pair's_order": {"agree": 1, "disagree": 0}, "mean_difference": -0.287, "mean_absolute_difference_as_percent_of_the_mean_size": 188.2, "mean_absolute_difference_in_changes_between_members_as_percent_of_their_mean_size": 57.5}}}, {"quantity": "the solution energy in the top layer, against the dopants' and the host's own compounds, in eV for each atom of the first-named dopant", "methods_and_checks": ["Single points, in VASP unless another code is named, on r²SCAN+rVV10 structures that the learned potential PET-MAD searched, at 0 K with static nuclei. One-shot HSE06 is HSE06's energy and levels on r²SCAN+rVV10's orbitals, without self-consistency. Each member is in the lowest form that was found to keep its phase and its dopants' depth, and their sites in those needn't be alike. r²SCAN+rVV10's segregation energies, against 4 estimated from annealed surfaces (Y in ZrO2 and Al2O3, Ca in MgO and Mg in Al2O3): 143% off on average (our mark is 50%), and 3 are too large in size; 4 of 4 have the right sign. This missed our marks. Their trends across dopants, and the solution energies, are unchecked. A search with twice the effort, from another seed, found a lower form, by over 0.05 eV a cell, in 3 of 35 of the dopants' depths that keep their phase. The largest gain was 1.05 eV a cell, or 70% of their mean solution energy."], "members": [{"member": "ZrO2", "note": "Its record lists doubts. With the dopants in the middle, the bonds of a face's layer change by 0.48 Å, though the film passes our mark, so the values that count from it include that rearrangement. Its top is the polarisation's negative face.", "r²SCAN+rVV10": -1.432, "r²SCAN": -1.436, "PBEsol": -1.47, "LDA": -1.553, "one-shot HSE06": -1.521}, {"member": "Hf0.5Zr0.5O2", "note": "Its record lists doubts. With the dopants in the middle, the bonds of a face's layer change by 0.48 Å, though the film passes our mark, so the values that count from it include that rearrangement. Its top is the polarisation's negative face.", "r²SCAN+rVV10": -1.593, "r²SCAN": -1.584, "PBEsol": -1.602, "LDA": -1.7, "one-shot HSE06": -1.642}], "agreement": {"margin": 0.03, "all methods": {"on_each_member's_sign": {"agree": 2, "disagree": 0}, "on_each_pair's_order": {"agree": 1, "disagree": 0}}, "r²SCAN against r²SCAN+rVV10": {"on_each_member's_sign": {"agree": 2, "disagree": 0}, "on_each_pair's_order": {"agree": 1, "disagree": 0}, "mean_difference": 0.0025, "mean_absolute_difference_as_percent_of_the_mean_size": 0.4, "mean_absolute_difference_in_changes_between_members_as_percent_of_their_mean_size": 8.1}, "PBEsol against r²SCAN+rVV10": {"on_each_member's_sign": {"agree": 2, "disagree": 0}, "on_each_pair's_order": {"agree": 1, "disagree": 0}, "mean_difference": -0.0235, "mean_absolute_difference_as_percent_of_the_mean_size": 1.6, "mean_absolute_difference_in_changes_between_members_as_percent_of_their_mean_size": 18.0}, "LDA against r²SCAN+rVV10": {"on_each_member's_sign": {"agree": 2, "disagree": 0}, "on_each_pair's_order": {"agree": 1, "disagree": 0}, "mean_difference": -0.114, "mean_absolute_difference_as_percent_of_the_mean_size": 7.5, "mean_absolute_difference_in_changes_between_members_as_percent_of_their_mean_size": 8.7}, "one-shot HSE06 against r²SCAN+rVV10": {"on_each_member's_sign": {"agree": 2, "disagree": 0}, "on_each_pair's_order": {"agree": 1, "disagree": 0}, "mean_difference": -0.069, "mean_absolute_difference_as_percent_of_the_mean_size": 4.6, "mean_absolute_difference_in_changes_between_members_as_percent_of_their_mean_size": 24.8}}}, {"quantity": "the change in the top's vacuum level over the bottom's, with the dopants in the top layer, in eV", "methods_and_checks": ["Single points, in VASP unless another code is named, on r²SCAN+rVV10 structures that the learned potential PET-MAD searched, at 0 K with static nuclei. One-shot HSE06 is HSE06's energy and levels on r²SCAN+rVV10's orbitals, without self-consistency. Each member is in the lowest form that was found to keep its phase and its dopants' depth, and their sites in those needn't be alike. It hasn't been checked against measurements. A search with twice the effort, from another seed, found a lower form, by over 0.05 eV a cell, in 3 of 35 of the dopants' depths that keep their phase. The largest gain was 1.05 eV a cell, or 70% of their mean solution energy. With hydrogen on the faces, the levels depend on which of several nearly tied arrangements is lowest. In 33 of our first 94 watered films with several forms, those within 0.1 eV of each other differed by over 0.5 eV in the vacuum's step, and by up to 1.9 eV, or 30% of an ionisation energy. A doped film often has several nearly tied forms, and which is lowest can change the vacuum's step by 1 eV, or as much as its whole size."], "members": [{"member": "ZrO2", "note": "Its record lists doubts. With the dopants in the middle, the bonds of a face's layer change by 0.48 Å, though the film passes our mark, so the values that count from it include that rearrangement. Its top is the polarisation's negative face.", "r²SCAN+rVV10": 0.76, "r²SCAN": 0.75, "PBEsol": 0.73, "LDA": 0.75}, {"member": "Hf0.5Zr0.5O2", "note": "Its record lists doubts. With the dopants in the middle, the bonds of a face's layer change by 0.48 Å, though the film passes our mark, so the values that count from it include that rearrangement. Its top is the polarisation's negative face.", "r²SCAN+rVV10": 0.69, "r²SCAN": 0.69, "PBEsol": 0.66, "LDA": 0.69}], "agreement": {"margin": 0.05, "all methods": {"on_each_member's_sign": {"agree": 2, "disagree": 0}, "on_each_pair's_order": {"agree": 1, "disagree": 0}}, "r²SCAN against r²SCAN+rVV10": {"on_each_member's_sign": {"agree": 2, "disagree": 0}, "on_each_pair's_order": {"agree": 1, "disagree": 0}, "mean_difference": -0.005, "mean_absolute_difference_as_percent_of_the_mean_size": 0.7, "mean_absolute_difference_in_changes_between_members_as_percent_of_their_mean_size": 14.3}, "PBEsol against r²SCAN+rVV10": {"on_each_member's_sign": {"agree": 2, "disagree": 0}, "on_each_pair's_order": {"agree": 1, "disagree": 0}, "mean_difference": -0.03, "mean_absolute_difference_as_percent_of_the_mean_size": 4.1, "mean_absolute_difference_in_changes_between_members_as_percent_of_their_mean_size": 0.0}, "LDA against r²SCAN+rVV10": {"on_each_member's_sign": {"agree": 2, "disagree": 0}, "on_each_pair's_order": {"agree": 1, "disagree": 0}, "mean_difference": -0.005, "mean_absolute_difference_as_percent_of_the_mean_size": 0.7, "mean_absolute_difference_in_changes_between_members_as_percent_of_their_mean_size": 14.3}}}]}